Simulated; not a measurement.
{"formula": "SrCoPuO5", "space_group": "C2/c", "property": "relaxed structure and formation energy", "method": {"name": "r²SCAN+U (U = 2.3 eV on Co and 1 eV on Pu)", "program": "dft", "known_error": "On 18 oxides and halides of Np and Pu in our tests, each left out of the fit of its elements' energies, it missed measured formation enthalpies by 0.04 eV per atom on average, but, partly against estimated enthalpies, it put some halides 0.05 to 0.27 too low."}, "notes": ["A learned potential took the relaxation's first steps, and DFT finished it. No distortion of lower symmetry was looked for, except any that an order of spins or orbitals brings, so the crystal may be unstable against one.", "The values with spin–orbit coupling rest on a further run, with no atom moved and the spins started along c. All the others leave it out.", "The hull is built from a list of measured and predicted phases of these elements, in the same method. Most of those were relaxed by a learned potential and then loosely by DFT, which in a few left the potential's cell as it was.", "The energies of the metals with a U, and of O₂, F₂ and Cl₂, each have a shift that is fitted to measured formation enthalpies.", "The density takes Pu's mass number as 244.", "A label such as O1 counts that element's sites, in the structure's order.", "The formation energy is relative to fcc Sr (ferromagnetic in r²SCAN, unlike the real metal; the moments lower that metal by about 8 meV per Sr atom), Co's fitted energy, Pu's fitted energy and O₂'s fitted energy.", "Our list of phases has no other structure of this formula, so none was compared.", "The moments on plutonium are the spins alone, without the orbital moment, which opposes the spin and is usually as large or larger. The real moments on plutonium, and their order, may be quite different, or they may vanish.", "Plutonium has no stable isotope, so this crystal is radioactive.", "The formation energy isn't corrected for spin–orbit coupling.", "In our tests on oxides, the gap in r²SCAN with a U missed measured ones by 0.5 eV on average, and was about as often too wide as too narrow.", "r²SCAN+U can choose the wrong magnetic order, or give one to a crystal that really has none."], "caution": "Some of these results are doubtful; see the notes after them.", "structure": {"cell": {"a": 7.036, "b": 9.595, "c": 7.939, "beta": 114.72}, "sites": [["Sr", "4e", 0, 0.3283, 0.25], ["Co", "4e", 0, 0.6882, 0.25], ["Pu", "4a", 0, 0, 0], ["O", "4e", 0, 0.0738, 0.25], ["O", "8f", 0.0992, 0.2005, 0.5996], ["O", "8f", 0.1965, 0.4497, 0.9095]], "relaxed_in": "r²SCAN+U (U = 2.3 eV on Co and 1 eV on Pu)", "before_relaxation": {"source": "a calculated one from the Alexandria database", "space_group": "C2/c", "cell": {"a": 7.174, "b": 9.661, "c": 7.979, "beta": 115.56}, "sites": [["Sr", "4e", 0, 0.3275, 0.25], ["Co", "4e", 0, 0.6885, 0.25], ["Pu", "4a", 0, 0, 0], ["O", "4e", 0, 0.0706, 0.25], ["O", "8f", 0.0961, 0.2014, 0.5978], ["O", "8f", 0.1985, 0.4497, 0.905]]}}, "values": {"formation_energy_eV_per_atom": -2.486, "energy_above_hull_meV_per_atom": 135, "band_gap_eV": 0.98, "gap_is_direct": false, "least_direct_gap_eV": 1.07, "density_g_per_cm3": 6.42, "volume_Å3_per_atom": 15.21, "magnetic_order": "ferromagnetic", "kind_of_order_is_decided_in_this_method": true, "net_moment_μB_per_formula_unit": 5.0, "band_gap_with_spin_orbit_eV": 0.92, "dimensions_of_bonding": 3, "is_polar": false, "nearest_neighbours_Å": {"Co–O": 1.94, "Pu–O": 2.01, "Sr–O": 2.44}, "neighbours": {"Sr": "7 O at 2.44 to 2.84 Å", "Co": "4 O (2 at 1.94 and 2 at 1.95 Å) [CoO₄ tetrahedron, angles 95 to 116°]", "Pu": "6 O (2 at 2.01, 2 at 2.09 and 2 at 2.11 Å) [PuO₆ octahedron, angles 85 to 95°]", "O1": "2 Pu at 2.11 Å (141° apart) and 1 Sr at 2.44 Å", "O2": "1 Co at 1.94 Å, 1 Pu at 2.09 Å and 2 Sr at 2.58 and 2.84 Å", "O3": "1 Co at 1.95 Å, 1 Pu at 2.01 Å and 1 Sr at 2.57 Å"}, "shortest_distances_of_other_pairs_Å": {"Sr–Co": 3.45, "Co–Pu": 3.59, "Sr–Pu": 3.63, "Pu–Pu": 3.97}, "lowest_mixture_of_other_formulas": [{"formula": "Sr5Pu5O18", "space_group": "P-1", "share_of_atoms": 0.583, "formation_energy_eV_per_atom": -3.198, "structure_is_by_analogy": true}, {"formula": "Co3O4", "space_group": "Fd-3m", "share_of_atoms": 0.292, "formation_energy_eV_per_atom": -1.309, "structure_is_from": "the Materials Project"}, {"formula": "SrPuO4", "space_group": "Pbcm", "share_of_atoms": 0.125, "formation_energy_eV_per_atom": -2.991, "structure_is_by_analogy": true}], "energy_above_that_mixture_meV_per_atom": 135}, "notes_on_the_results": {"notes": ["Through its 7 O, Sr shares edges with 2 Sr, 1 Co and 4 Pu, and corners with 4 Co. Through its 4 O, Co shares an edge with 1 Sr, and corners with 4 Sr and 4 Pu. Through its 6 O, Pu shares edges with 4 Sr, and corners with 4 Co and 2 Pu (Pu–O–Pu 141°).", "Occupations of the d and f shells' natural orbitals, out of 1 for each spin, with U = 2.3 eV on Co and 1 eV on Pu: Co, majority 0.99 × 3, 0.97 × 2 and minority 0.99, 0.98, 0.13, 0.11, 0.10; Pu, majority 0.99, 0.98, 0.56, 0.46, 0.31, 0.23, 0.21 and minority 0.28, 0.24, 0.22, 0.13 × 2, 0.08, 0.00. These 5f orbitals are found without spin–orbit coupling, which would mix them, so the real states are combinations of them.", "The electrons with a U may settle in several states, and this is the lowest that a search found in this cell.", "The band gap runs from the top of the valence bands at Γ in the minority spin to the bottom of the conduction bands at Γ in the other. The least direct gap within one spin lies at Γ."]}, "run_times": {"relaxation_and_ground_state": ["The learned potential PET-OMat, first guess at the structure, which DFT may not use (16 atoms): 8 s on 4 vCPUs (Intel Xeon).", "r²SCAN+U single point, 9 runs (16 atoms): from 28 s (24 k-points, spin-polarised, light settings) to 92 s (45 k-points, spin-polarised) on 4 vCPUs (Intel Xeon), summing to 8.9 min.", "r²SCAN+U single point, 12 runs (spin-polarised): from 24 s (32 atoms, 24 k-points, light settings) to 2.0 min (64 atoms, 16 k-points, light settings) on 16 vCPUs, summing to 13 min.", "r²SCAN+U search for the lowest filling of the orbitals, 2 runs (16 atoms, 12 k-points, spin-polarised, light settings): 32 s to 2.5 min each on 4 vCPUs (Intel Xeon).", "r²SCAN+U relaxation, 3 runs (spin-polarised): from 82 s (16 atoms, 84 k-points, 2 steps) to 3.9 min (32 atoms, 20 k-points, 9 steps) on 16 vCPUs (Intel Xeon), summing to 7.2 min.", "r²SCAN+U single point with band energies, 3 runs (16 atoms, spin-polarised): from 24 s (48 k-points, bands at 15 k-points) to 1.8 min (160 k-points, bands at 196 k-points) on 16 vCPUs (Intel Xeon), summing to 3.3 min.", "r²SCAN+U+SOC single point with band energies (16 atoms, 48 k-points, bands at 15 k-points): 3.2 min on 16 vCPUs (Intel Xeon).", "Together these used 8.0 vCPU-hours."]}}